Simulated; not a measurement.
{"formula": "TlAg2PbF8", "space_group": "P2/m", "property": "magnetic ground state among collinear orders", "method": {"name": "r²SCAN", "program": "dft", "known_error": "On oxides and halides that come out as metals without a U in our tests, it told rightly whether a magnet has a net moment or is an antiferromagnet in 25 of 44, and gave moments to 32 of 38 that have no magnetic order. Its competing phases and elements may have used any of our builds. Put on one zero, their energies agreed within 0.13 meV per atom in nine of ten, but about one magnetic run in fifty ended in another state."}, "notes": ["The moments are spins alone, and a site's is that within a sphere whose radius is about 0.4 of its atom's shortest bond.", "A label such as F3 counts that element's sites, in the structure's order.", "The values with spin–orbit coupling rest on a further run, with no atom moved and the spins started along c. All the others leave it out.", "Without a U, r²SCAN can turn an insulating oxide or halide with moments into a metal.", "r²SCAN can give a metal moments that are too large, or that the real one lacks, and can choose the wrong order."], "caution": "Some of these results are doubtful; see the notes after them.", "structure": {"cell": {"a": 5.558, "b": 4.101, "c": 7.741, "beta": 93.87}, "sites": [["Tl", "1a", 0, 0, 0], ["Ag", "2n", 0.4966, 0.5, 0.2453], ["Pb", "1c", 0, 0, 0.5], ["F", "2m", 0.2404, 0, 0.2391], ["F", "2m", 0.244, 0, 0.79], ["F", "2n", 0.2327, 0.5, 0.0166], ["F", "2n", 0.2644, 0.5, 0.5186]], "relaxed_in": "r²SCAN", "starting_structure": "a calculated one from the Alexandria database"}, "values": {"magnetic_order": "ferromagnetic", "kind_of_order_is_decided_in_this_method": false, "net_moment_μB_per_formula_unit": 1.0, "magnetisation_T": 0.066, "site_moments_μB": {"Ag": 0.32, "F3": 0.06, "F4": 0.08}, "spin_polarisation_at_fermi_level_percent": -100, "whole_band_gap_of_the_insulating_spin_eV": 2.03, "with_spin_orbit": {"sizes_of_spin_moments_μB": {"Ag": 0.31}, "net_spin_moment_μB_per_formula_unit": 0.97}, "without_it_on_the_same_k_points": {"sizes_of_spin_moments_μB": {"Ag": 0.32}, "net_spin_moment_μB_per_formula_unit": 1.0}, "list_of_orders": [{"order": "parallel spins", "energy_meV_per_magnetic_atom": 0}, {"order": "spins opposed in none of the Ag–Ag pairs at 3.80 Å, all at 4.10 Å and none at 5.56 Å", "energy_meV_per_magnetic_atom": 1.2}, {"order": "spins opposed in none of the Ag–Ag pairs at 3.80 Å, none at 4.10 Å and all at 5.56 Å", "energy_meV_per_magnetic_atom": 1.4}, {"order": "spins opposed in none of the Ag–Ag pairs at 3.80 Å, all at 4.10 Å and all at 5.56 Å", "energy_meV_per_magnetic_atom": 1.5}, {"order": "spins opposed in all of the Ag–Ag pairs at 3.80 Å, all at 4.10 Å and all at 5.56 Å", "energy_meV_per_magnetic_atom": 3.5}]}, "ground_state": {"method": "r²SCAN", "program": "dft", "energy_above_hull_meV_per_atom": 33}, "notes_on_the_results": {"notes": ["By their coarse meshes of k-points, the list's energies can be several meV off.", "The polarisation is averaged over about 0.1 eV, and is negative since it favours the minority spin.", "The magnetic order is undecided, since the lowest states are too close to rank with confidence. One of them has opposed spins and no net moment, and the values are for another.", "This is the lowest state found from 18 collinear starts. The list's distances and energies, per Ag, are from rougher runs with fewer k-points, on the structure relaxed from parallel spins. With the two compared states relaxed and with the full k-points, the best other state lies 0.9 meV per Ag higher. The list leaves out further states, from +3.5 up.", "The ground state's Fermi level lies about 0.2 eV below a gap of about 1.2 eV, with 1 hole between them for every 12 atoms. It is a half-metal, with its gap in the majority spin."]}}